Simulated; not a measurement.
{"formula": "Sc6SnSe4", "space_group": "Cmcm", "property": "relaxed structure and formation energy", "method": {"name": "r²SCAN", "program": "dft", "known_error": "On compounds other than oxides and halides in our tests, it missed measured formation enthalpies by 0.06 eV per atom and volumes by 1.6% on average. Its competing phases and elements may have used any of our builds. Put on one zero, their energies agreed within 0.13 meV per atom in nine of ten, but about one magnetic run in fifty ended in another state."}, "notes": ["A learned potential took the relaxation's first steps, and DFT finished it. No distortion of lower symmetry was looked for, except any that an order of spins or orbitals brings, so the crystal may be unstable against one.", "The values with spin–orbit coupling rest on a further run, with no atom moved and the spins started along c. All the others leave it out.", "The hull is built from a list of measured and predicted phases of these elements, in the same method. Most of those were relaxed by a learned potential and then loosely by DFT, which in a few left the potential's cell as it was.", "In our tests the cohesive energies of 22 transition metals missed by 0.4 eV per atom on average, and a compound carries its elements' errors in proportion.", "The states at the Fermi level are averaged over about 0.1 eV.", "A label such as Sc1 counts that element's sites, in the structure's order.", "Our list of phases has no other structure of this formula, so none was compared."], "caution": "Some of these results are doubtful; see the notes after them.", "structure": {"cell": {"a": 3.877, "b": 12.606, "c": 19.411}, "sites": [["Sc", "4a", 0, 0, 0], ["Sc", "4c", 0, 0.158, 0.25], ["Sc", "8f", 0, 0.2626, 0.6013], ["Sc", "8f", 0, 0.4534, 0.1647], ["Sn", "4c", 0, 0.8309, 0.25], ["Se", "8f", 0, 0.0897, 0.1231], ["Se", "8f", 0, 0.3587, 0.0388]], "relaxed_in": "r²SCAN", "before_relaxation": {"source": "a calculated one from the Alexandria database", "space_group": "Cmcm", "cell": {"a": 3.884, "b": 12.612, "c": 19.456}, "sites": [["Sc", "4a", 0, 0, 0], ["Sc", "4c", 0, 0.1592, 0.25], ["Sc", "8f", 0, 0.2638, 0.6013], ["Sc", "8f", 0, 0.4539, 0.1635], ["Sn", "4c", 0, 0.8329, 0.25], ["Se", "8f", 0, 0.0896, 0.1234], ["Se", "8f", 0, 0.3576, 0.0382]]}}, "values": {"formation_energy_eV_per_atom": -1.478, "energy_above_hull_meV_per_atom": 40, "cohesive_energy_eV_per_atom": 4.89, "band_gap_eV": 0.0, "states_at_fermi_level_per_eV_per_atom": 0.64, "unenhanced_sommerfeld_coefficient_mJ_per_K2_per_mol_of_atoms": 1.51, "density_g_per_cm3": 4.93, "volume_Å3_per_atom": 21.56, "magnetic_order": "antiferromagnetic", "kind_of_order_is_decided_in_this_method": false, "net_moment_μB_per_formula_unit": 0.0, "formation_energy_with_spin_orbit_eV_per_atom": -1.477, "band_gap_with_spin_orbit_eV": 0.0, "states_at_fermi_level_with_spin_orbit_per_eV_per_atom": 0.64, "dimensions_of_bonding": 3, "is_polar": false, "nearest_neighbours_Å": {"Sc–Se": 2.61, "Sc–Sn": 2.92}, "neighbours": {"Sc1": "6 Se (2 at 2.64 and 4 at 2.74 Å) [ScSe₆ octahedron]", "Sc2": "2 Se at 2.61 Å (141° apart), 2 Sn at 2.92 Å and 8 Sc (4 at 3.62 and 4 at 3.63 Å)", "Sc3": "5 Se (2 at 2.72, 2 at 2.75 and 1 at 2.98 Å), 1 Sn at 3.12 Å and 4 Sc (2 at 3.56 and 2 at 3.62 Å)", "Sc4": "3 Se (2 at 2.71 and 1 at 2.72 Å), 2 Sn at 2.98 Å and 5 Sc (1 at 3.31, 2 at 3.56 and 2 at 3.63 Å)", "Sn": "8 Sc (2 at 2.92, 4 at 2.98 and 2 at 3.12 Å)", "Se1": "6 Sc at 2.61 to 2.72 Å", "Se2": "6 Sc at 2.72 to 2.98 Å"}, "shortest_distances_of_other_pairs_Å": {"Sn–Sn": 3.88}, "lowest_mixture_of_other_formulas": [{"formula": "ScSe", "space_group": "P6_3/mmc", "share_of_atoms": 0.727, "formation_energy_eV_per_atom": -1.836, "structure_is_by_analogy": true}, {"formula": "Sc5Sn3", "space_group": "P6_3/mcm", "share_of_atoms": 0.182, "formation_energy_eV_per_atom": -0.753, "structure_is_from": "the Materials Project"}, {"formula": "Sc3Sn", "space_group": "P6_3/mmc", "share_of_atoms": 0.091, "formation_energy_eV_per_atom": -0.509, "structure_is_from": "the Materials Project"}], "energy_above_that_mixture_meV_per_atom": 40}, "notes_on_the_results": {"notes": ["Through its 2 to 6 Se, each Sc shares edges with 0 to 12 Sc, and corners with 6 to 10 Sc (Sc–Se–Sc 81 to 178°). That count leaves out Sn.", "The formation energy is relative to hcp Sc (ferromagnetic in r²SCAN, unlike the real metal; the moments lower that metal by about 40 meV per Sc atom), grey Sn and trigonal Se.", "The ScSe in the mixture lies 33 meV per atom below a measured form, which is in space group Fm-3m (COD 1537916).", "The magnetic order is undecided, since the lowest states are too close to rank with confidence. DFT often gives a metal weak moments that the real one lacks, so this one's may not be real.", "In its magnetic order, a distortion shifts atoms by up to 0.02 Å, which is averaged out in the structure that is given."]}, "run_times": {"relaxation_and_ground_state": ["The learned potential PET-MAD, first guess at the structure, which DFT may not use (22 atoms): 11 s on 4 vCPUs (AMD EPYC).", "r²SCAN single point (22 atoms, 24 k-points, spin-polarised): 53 s on 4 vCPUs (Intel Xeon).", "r²SCAN single point, 66 runs: from 24 s (22 atoms, 96 k-points, light settings) to 8.4 min (44 atoms, 48 k-points, spin-polarised, light settings) on 16 vCPUs, summing to 2.5 h.", "r²SCAN relaxation, 3 runs: from 42 s (22 atoms, 80 k-points, 4 steps) to 3.2 min (22 atoms, 80 k-points, spin-polarised, 6 steps) on 16 vCPUs (Intel Xeon), summing to 6.7 min.", "r²SCAN single point with band energies (44 atoms, 162 k-points, bands at 99 k-points, spin-polarised): 13 min on 16 vCPUs (Intel Xeon).", "r²SCAN single point with density of states (44 atoms, 20 k-points, 160-point k-mesh for the density of states, spin-polarised): 5.1 min on 16 vCPUs (Intel Xeon).", "r²SCAN+SOC single point with density of states (44 atoms, 20 k-points, 160-point k-mesh for the density of states): 18 min on 16 vCPUs (Intel Xeon).", "Together these used 52 vCPU-hours."]}}